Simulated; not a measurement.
{"formula": "Cu7ZnAl4", "space_group": "P-1", "property": "relaxed structure and formation energy", "method": {"name": "r²SCAN", "program": "dft", "known_error": "On alloys and other crystals with few anions or none in our tests, it missed measured formation enthalpies by 0.05 eV per atom and volumes by 1.5% on average. Its competing phases and elements may have used any of our builds. Put on one zero, their energies agreed within 0.13 meV per atom in nine of ten, but about one magnetic run in fifty ended in another state."}, "notes": ["A learned potential took the relaxation's first steps, and DFT finished it. No distortion of lower symmetry was looked for, except any that an order of spins or orbitals brings, so the crystal may be unstable against one.", "The hull is built from a list of measured and predicted phases of these elements, in the same method. Most of those were relaxed by a learned potential and then loosely by DFT, which in a few left the potential's cell as it was.", "In our tests the cohesive energies of 22 transition metals missed by 0.4 eV per atom on average, and a compound carries its elements' errors in proportion.", "The states at the Fermi level are averaged over about 0.1 eV.", "A label such as Cu1 counts that element's sites, in the structure's order.", "The formation energy is relative to fcc Cu, hcp Zn and fcc Al.", "Our list of phases has no other structure of this formula, so none was compared."], "values": {"formation_energy_eV_per_atom": -0.171, "energy_above_hull_meV_per_atom": 48, "cohesive_energy_eV_per_atom": 3.76, "band_gap_eV": 0.0, "states_at_fermi_level_per_eV_per_atom": 0.18, "unenhanced_sommerfeld_coefficient_mJ_per_K2_per_mol_of_atoms": 0.43, "density_g_per_cm3": 6.78, "volume_Å3_per_atom": 12.62, "magnetic_order": "none", "dimensions_of_bonding": 3, "is_polar": false, "nearest_neighbours_Å": {"Cu–Al": 2.49, "Cu–Cu": 2.5, "Cu–Zn": 2.54}, "neighbours": {"Cu1": "2 Zn at 2.54 Å, 6 Cu (2 at 2.57, 2 at 2.58 and 2 at 2.83 Å) and 4 Al (2 at 2.58 and 2 at 2.72 Å) [cuboctahedron]", "Cu2 and Cu4": "6 Cu at 2.50 to 2.92 Å, 5 Al at 2.51 to 2.70 Å and 1 Zn at 2.63 to 2.71 Å", "Cu3": "4 Al at 2.49 to 2.70 Å, 7 Cu (5 at 2.50 to 2.57 and 2 at 2.91 to 2.92 Å) and 1 Zn at 2.58 Å", "Zn": "8 Cu at 2.54 to 2.71 Å and 4 Al (2 at 2.61 and 2 at 2.80 Å) [cuboctahedron]", "Al1 and Al2": "8 Cu at 2.49 to 2.72 Å, 3 Al at 2.76 to 2.90 Å and 1 Zn at 2.61 to 2.80 Å"}, "lowest_mixture_of_other_formulas": [{"formula": "Cu9Al4", "space_group": "P-43m", "share_of_atoms": 0.515, "formation_energy_eV_per_atom": -0.23, "structure_is_from": "the Materials Project"}, {"formula": "CuAl", "space_group": "C2/m", "share_of_atoms": 0.35, "formation_energy_eV_per_atom": -0.238, "structure_is_from": "the Materials Project"}, {"formula": "Cu5Zn8", "space_group": "I-43m", "share_of_atoms": 0.135, "formation_energy_eV_per_atom": -0.126, "structure_is_from": "the Materials Project"}], "energy_above_that_mixture_meV_per_atom": 48}, "structure": {"cell": {"a": 5.076, "b": 5.305, "c": 6.111, "alpha": 75.65, "beta": 81.79, "gamma": 72.32}, "sites": [["Cu", "1a", 0, 0, 0], ["Cu", "2i", 0.1762, 0.3262, 0.6653], ["Cu", "2i", 0.252, 0.505, 0.9854], ["Cu", "2i", 0.4028, 0.8394, 0.6529], ["Zn", "1d", 0.5, 0, 0], ["Al", "2i", 0.0886, 0.1892, 0.324], ["Al", "2i", 0.3292, 0.6473, 0.3238]], "relaxed_in": "r²SCAN", "before_relaxation": {"source": "a calculated one from the Alexandria database", "space_group": "P-1", "cell": {"a": 5.119, "b": 5.42, "c": 6.174, "alpha": 75.42, "beta": 81.32, "gamma": 71.7}, "sites": [["Cu", "1a", 0, 0, 0], ["Cu", "2i", 0.1753, 0.3271, 0.6643], ["Cu", "2i", 0.2519, 0.5055, 0.9852], ["Cu", "2i", 0.4018, 0.8395, 0.6513], ["Zn", "1d", 0.5, 0, 0], ["Al", "2i", 0.0889, 0.1889, 0.3241], ["Al", "2i", 0.3299, 0.6471, 0.323]]}}, "notes_on_the_results": {"notes": ["No lower state came from starting with parallel spins."]}, "run_times": {"relaxation_and_ground_state": ["The learned potential PET-MAD, first guess at the structure, which DFT may not use (12 atoms): 18 s on 4 vCPUs (AMD EPYC).", "r²SCAN single point (12 atoms, 72 k-points, spin-polarised): 23 s on 4 vCPUs (AMD EPYC).", "r²SCAN single point, 4 runs (12 atoms): from 9 s (245 k-points, light settings) to 24 s (616 k-points) on 16 vCPUs, summing to 59 s.", "r²SCAN relaxation, 2 runs (12 atoms): 24 s (280 k-points, 8 steps) and 35 s (616 k-points, 5 steps) on 16 vCPUs (AMD EPYC).", "r²SCAN single point with band energies (12 atoms, 320 k-points, bands at 799 k-points): 33 s on 16 vCPUs (AMD EPYC).", "Together these used 43 vCPU-minutes."]}}